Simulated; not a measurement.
{"formula": "CoRh6Pt", "space_group": "P4/mmm", "property": "electric field gradients and quadrupole couplings", "method": {"name": "r²SCAN", "program": "dft", "known_error": "In our tests on 74 crystals, none a known magnet or with a U, 83 quadrupole couplings lay typically 10% from the measured ones, but small ones can be far off, and in four salts with nearly degenerate d orbitals Fe's Mössbauer splittings were mostly 1.6 to 3 times too large."}, "notes": ["Spin–orbit coupling is left out, which can move the gradients at and beside Pt. In our tests it moved some heavy elements' by next to nothing, and Bi's in Bi₂Se₃ by over half.", "The gradients are those of the magnetic state, whose order, uneven filling of the orbitals or slight distortion can give a site a gradient or an asymmetry that the structure's symmetry forbids.", "The remaining notes are on the crystal's structure and ground state.", "r²SCAN puts the magnetic metals Cr, Fe and Co too low in energy beside many of their compounds, so one that has been made can seem unstable, most of all where that element is among its competing phases.", "r²SCAN can give a metal moments that are too large, or that the real one lacks, and can choose the wrong order."], "caution": "Some of these results are doubtful; see the notes after them.", "structure": {"cell": {"a": 3.806, "c": 7.564}, "sites": [["Co", "1a", 0, 0, 0], ["Rh", "1c", 0.5, 0.5, 0], ["Rh", "1d", 0.5, 0.5, 0.5], ["Rh", "4i", 0, 0.5, 0.2422], ["Pt", "1b", 0, 0, 0.5]], "relaxed_in": "r²SCAN", "starting_structure": "a calculated one from the Alexandria database"}, "values": {"sites": null}, "ground_state": {"method": "r²SCAN", "program": "dft", "energy_above_hull_meV_per_atom": 34, "magnetic_order": "antiferromagnetic"}, "notes_on_the_results": {"notes": ["The gradients are for atoms at rest. Vzz is the tensor's principal value of largest size, in 10²¹ V/m², and η its asymmetry. A site's number counts its element's sites in the structure's order. None is given as a value, since a gradient at Pt didn't settle.", "The gradient at Pt didn't settle, since its Vzz of about +0.41 changes by 0.17 on a coarser mesh of k-points.", "Vzz at other sites: Co +3.32, Rh1 +0.10, Rh2 +0.74, Rh3 −0.27. Vzz at Rh is unsure, since it changes much with the k-points.", "At another element's site that isn't called unsure, a coarser mesh of k-points may change the gradient by up to a quarter, or by 0.04 × 10²¹ V/m² where it is small."]}, "run_times": {"this_property": ["r²SCAN single point with electric field gradients, 2 runs (16 atoms, spin-polarised, 800 eV cutoff): 94 s (392 k-points) and 2.0 min (864 k-points) on 16 vCPUs (AMD EPYC)."]}}